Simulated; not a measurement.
{"formula": "RbTl(SeH)2", "space_group": "I4/m", "property": "band gap", "method": {"name": "HSE06, without phonons or spin–orbit coupling, but for the values that name the coupling", "program": "dft", "known_error": "In our tests on 56 compounds of Tl, Pb or Bi, HSE06 without spin–orbit coupling missed the measured gap by 0.5 eV on average, and was usually too wide."}, "notes": ["The change that spin–orbit coupling makes to the gap is from HSE06 made self-consistent with it.", "In our tests on 16 gaps under 4 eV, HSE06 with the coupling was 0.2 eV narrower than measured on average, and it can be 1 eV narrower in an ionic crystal.", "Coordinates of k are in the reciprocal axes of the conventional cell."], "structure": {"cell": {"a": 7.863, "c": 9.012}, "sites": [["Rb", "4d", 0, 0.5, 0.25], ["Tl", "4e", 0, 0, 0.2218], ["H", "8h", 0.2432, 0.4131, 0], ["Se", "8h", 0.2239, 0.7543, 0]], "relaxed_in": "r²SCAN+rVV10", "starting_structure": "a calculated one, made by putting other elements into a structure from the Materials Project or the Crystallography Open Database and relaxing it with the learned potential PET-OMat"}, "values": {"band_gap_eV": 2.33, "gap_type": "direct", "valence_top_at": "zone-boundary point k = (0, 0, 1)", "conduction_bottom_at": "zone-boundary point k = (0, 0, 1)", "least_direct_gap_eV": 2.33, "band_gap_with_spin_orbit_eV": 2.08, "least_direct_gap_with_spin_orbit_eV": 2.08}, "ground_state": {"method": "r²SCAN+rVV10", "program": "dft", "energy_above_hull_meV_per_atom": 10, "band_gap_eV": 1.97, "band_gap_with_spin_orbit_eV": 1.71, "magnetic_order": "none"}, "run_times": {"this_property": ["HSE06 single point, 2 runs (12 atoms): 10 s (16 k-points) and 13 s (32 k-points) on 16 vCPUs (Intel Xeon).", "HSE06+SOC single point (12 atoms, 16 k-points): 61 s on 16 vCPUs (Intel Xeon).", "Together these used 22 vCPU-minutes."]}}